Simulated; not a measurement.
{"formula": "C9H10O3", "space_group": "P2_1", "property": "effective masses", "method": {"name": "r²SCAN+rVV10 without spin–orbit coupling or phonons, as the bare bands' conductivity masses, averaged over each edge's carriers at 300 K", "program": "The DFT code and BoltzTraP2 26.3.1"}, "notes": ["A carrier's mass is the harmonic mean over directions.", "The distance to the next band is the least at one k-point, among the states within 0.1 eV of the edge.", "A density-of-states mass gives the effective density of states at 300 K, and can lie under the conductivity mass where a band isn't parabolic.", "Values are capped at 50 mₑ. A heavier mass is only rough, and the interpolation's noise can make it far too light.", "Coordinates of k are in the reciprocal axes of the conventional cell.", "The remaining notes are on the crystal's structure and ground state.", "In a crystal of molecules, the gap in r²SCAN+rVV10 was typically 35 to 45% narrower than by G₀W₀ in our tests."], "caution": "Some of these results are doubtful; see the notes after them.", "values": {"electron_mass_mₑ": 2.1, "electron_masses_by_direction_mₑ": {"along a": 1.2, "along b": 1.7, "along c": "over 50"}, "electron_density_of_states_mass_mₑ": 3.0, "effective_density_of_conduction_states_at_300_K_per_cm3": 1.3e+20, "conduction_bottom_at": "Γ", "distance_to_the_next_conduction_band_eV": 0.32, "hole_mass_mₑ": 5.2, "hole_masses_by_direction_mₑ": {"along b": 3.1, "along [101]": 5.9, "at 8° from [10−1]": 12}, "hole_density_of_states_mass_mₑ": 4.5, "effective_density_of_valence_states_at_300_K_per_cm3": 2.4e+20, "valence_top_at": "zone-boundary point k = (0.5, 0, 0)", "distance_to_the_next_valence_band_eV": 0.03}, "structure": {"cell": {"a": 8.449, "b": 4.727, "c": 9.889, "beta": 91.33}, "sites": [["C", "2a", 0.0095, 0, 0.1671], ["C", "2a", 0.0282, 0.6862, 0.36], ["C", "2a", 0.053, 0.3942, 0.714], ["C", "2a", 0.1548, 0.8984, 0.1245], ["C", "2a", 0.1715, 0.5845, 0.315], ["C", "2a", 0.2362, 0.6902, 0.1969], ["C", "2a", 0.2805, 0.699, 0.7245], ["C", "2a", 0.3755, 0.5931, 0.8466], ["C", "2a", 0.3909, 0.8215, 0.6205], ["H", "2a", 0.0229, 0.107, 0.5478], ["H", "2a", 0.0506, 0.6609, 0.8925], ["H", "2a", 0.204, 0.9864, 0.0333], ["H", "2a", 0.2023, 0.8674, 0.7597], ["H", "2a", 0.2326, 0.4211, 0.3729], ["H", "2a", 0.3474, 0.6078, 0.1616], ["H", "2a", 0.3203, 0.9012, 0.5351], ["H", "2a", 0.4275, 0.2706, 0.9535], ["H", "2a", 0.459, 0.9943, 0.6654], ["H", "2a", 0.4714, 0.6588, 0.5845], ["O", "2a", 0.1921, 0.481, 0.6596], ["O", "2a", 0.3584, 0.3244, 0.8738], ["O", "2a", 0.4621, 0.7557, 0.9102]], "relaxed_in": "r²SCAN+rVV10", "starting_structure": "a measured one from the Crystallography Open Database"}, "ground_state": {"method": "r²SCAN+rVV10", "program": "dft", "energy_above_hull_meV_per_atom": 180, "magnetic_order": "none"}, "notes_on_the_results": {"notes": ["Electrons, whose edge lies at Γ: 1.25 mₑ along a, 1.66 along b and 270 along c, with a harmonic mean of 2.13. Their density-of-states mass, with all bands and valleys, is 3.04 mₑ. At the edge's own wavevector, the next band lies 0.46 eV higher. Among the states within 0.1 eV of the edge, that vertical distance falls to about 0.32 eV.", "The remaining notes are on the crystal's structure and ground state.", "Its volume ends 5% smaller than in the measured structure from which it began. The calculation leaves out thermal and zero-point expansion."], "on_the_method": {"known_error": "We have no test on crystals of molecules or on bands as narrow as its holes', whose masses depend strongly on the functional, and whose real carriers often hop as small polarons."}}, "run_times": {"this_property": ["r²SCAN+rVV10 single point with band energies, 5 runs (44 atoms, 24 k-points): from 16 s (bands at 44 k-points) to 43 s (bands at 320 k-points) on 16 vCPUs (AMD EPYC), summing to 2.5 min.", "BoltzTraP2, band interpolation and Boltzmann transport (44 atoms, 5 bands, 394 irreducible k-points): 6 s on 4 vCPUs (AMD EPYC).", "Together these used 40 vCPU-minutes."]}}